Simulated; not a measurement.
{"formula": "SrPt2Zn9", "space_group": "I4_1/amd", "property": "Bader charges", "method": {"name": "r²SCAN, with Bader's analysis of the density", "program": "our DFT code", "known_error": "In our tests on over 100 crystals, our DFT code's and VASP's mean charges of an element differed by 0.01 e in the median, and by about 0.3 e at most, in perchlorates, where our DFT code's match a calculation with all the electrons."}, "notes": ["Sites are numbered by element in the order of the structure's list, and are given only where an element's atoms differ by 0.05 e or more.", "A Bader charge is not an oxidation state: in a salt it's usually smaller, and in an alloy it also counts how the atoms share the space.", "Our own script averages the atoms' charges, and gives any maximum of the density on a bond between two like atoms of a non-metal or metalloid to those atoms.", "Electrons between the atoms, as in an electride, count as an atom's unless the density has a maximum there.", "The values leave out spin–orbit coupling."], "structure": {"origin_choice": 2, "cell": {"a": 10.603, "c": 6.94}, "sites": [["Sr", "4a", 0, 0.75, 0.125], ["Pt", "8d", 0, 0, 0.5], ["Zn", "4b", 0, 0.25, 0.375], ["Zn", "32i", 0.1231, 0.0407, 0.1834]], "relaxed_in": "r²SCAN", "starting_structure": "a calculated one from the Alexandria database"}, "values": {"mean_charges_e": {"Sr": 1.38, "Pt": -1.25, "Zn": 0.12}, "charges_of_unlike_sites_e": {"Zn1": 0.39, "Zn2": 0.09}, "mean_basin_volumes_Å3": {"Sr": 18.5, "Pt": 22.3, "Zn": 14.7}}, "ground_state": {"method": "r²SCAN", "program": "our DFT code", "energy_above_hull_meV_per_atom": 0, "magnetic_order": "none"}, "run_times": {"this_property": ["Our DFT code, r²SCAN single point with Bader charges (24 atoms, 256 k-points): 20 s on 16 vCPUs (AMD EPYC)."]}}